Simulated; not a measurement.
{"material": "amorphous SiO₂/largely crystalline HfO₂ with an oxide layer of 75% Ga and 25% C", "family": "dipole layers between amorphous silica and largely crystalline hafnia", "design": {"dopant": "C", "codopant": "Ga", "share": 75}, "added_cations_1e14_per_cm2": {"C": 1.81, "Ga": 5.44}, "method": "Learned potentials made this structure. NEP89 quenched the two films, and PET-MAD relaxed them, and then, with every mass set to 25 u, melted the middle of the stack at 5000 K, held it at 3200 K for 4.5 ps, cooled it to 1400 K in 9 ps and then to 100 K, and relaxed it. r²SCAN at 500 eV (PAW, Γ point, dipole correction) then relaxed it for up to 12 steps, towards 0.12 eV/Å. Atoms tagged 0 stayed where the potentials put them, and those tagged 2 moved as one body. The undoped stacks' and crystalline oxides' values were calculated beforehand in the DFT code, with the same PAW files. A threshold shift is the vacuum step of a blank, which is the same stack with a layer of HfO₂, less this stack's. In trials with C alone, no chain of bonds joined the silica to the hafnia in 12 of 16 cells. The shift of such a cell is that of two separate faces with the oxide between them, and not of a bonded gate stack. About half of the carbon was free CO₂.", "check_against_measurements": "This method missed its check: for six elements, differences between mean shifts were 0.32 V off, where 0.25 was allowed and predicting no change gives 0.44. That supports a large change's direction, and not its size. The other quantities are unchecked. No measured shift was compared for C. No measured shift was compared for Ga.", "limits": "There is no silicon channel, gate metal or fixed charge, and the layer was put at the interface by hand. The potentials have no explicit long-range electrostatics. PET-MAD's energies favour large dipoles more than r²SCAN's do, so it probably exaggerates differences between layers. The slab's free faces can set its gap. The melt's height is fixed by an assumed volume for each oxide, which the added thickness mostly repeats.", "note": "This is one small glass. Its step scatters from glass to glass by 0.6 to 1.2 V, depending on the layer, so only the mean of many is a prediction. A state's shares are as the DFT code divides it among the atoms, and another division would give other shares.", "zero_of_the_shifts": "The blank only adds HfO₂ to HfO₂, which should shift nothing, yet its vacuum step lies 0.26 ± 0.05 V from that of the stack with no layer, for an unknown cause. So the zero of these shifts is unsure by about that much, and those from the blank were mostly more negative than the measured ones.", "threshold_shift_of_all_cells_V": {"mean": 0.051, "standard_error": 0.082, "cells": 126, "mean_from_the_stack_with_no_layer": 0.314}, "r2SCAN": {"vacuum_step_hafnia_less_silica_eV": -1.164, "slab_gap_eV": 3.909, "highest_filled_state_shares": {"Si": 0.0, "O": 0.94, "Hf": 0.05, "Ga": 0.01, "C": 0.0}, "lowest_empty_state_shares": {"Si": 0.01, "O": 0.58, "Hf": 0.15, "Ga": 0.25, "C": 0.01}, "threshold_shift_V": -0.452, "largest_force_left_eV_per_angstrom": 0.109, "dopants": {"C": {"effective_coordination_number": 2.0, "oxygen_bond_angstrom": 1.161, "share_of_its_oxygens_on_Si": 0.0, "share_of_its_oxygens_on_Hf": 0.0}, "Ga": {"effective_coordination_number": 3.78, "oxygen_bond_angstrom": 1.841, "share_of_its_oxygens_on_Si": 0.12, "share_of_its_oxygens_on_Hf": 0.76}}, "Si_O_Si_bridges": 48, "oxygens_on_one_Si": 1, "O_O_bonds": 0}, "structure_from_the_learned_potentials": {"cell_angstrom": [10.5, 10.5, 29.0], "elements": "Si O Si O O O O O O Si O O O O Si Si O Si O Si O O O O Si O Si Si O O Si O O Si Si Si O O O Si O Si O O O Si Si Si Si O O O O O O O O O O O Si Si O O Si O O Si O O O O Hf O O O O O O O O O O O Hf Hf Hf O Hf O O O O O Hf Hf O O Hf O Hf O O O Hf O O O O Hf Hf O O Hf O O O O Hf Hf O O Hf Hf O O Hf O O Hf O O O Hf Hf O O O Hf O Hf O Hf O Ga O O O O C Ga Ga Ga O O O Ga O Ga C O O O O O", "tags": "111010101100101011100001100001100000100110101101111001101110001000011100111121222112111212221112212122221211222122212111211211122111122112212222111111111111111111111", "positions_angstrom": [[5.186, 9.463, 11.409], [10.172, 1.036, 10.158], [2.485, 8.884, 11.469], [9.895, 1.526, 6.16], [9.875, 0.252, 15.26], [2.95, 8.216, 5.438], [3.938, 8.797, 12.216], [3.954, 6.67, 8.863], [8.64, 2.234, 12.052], [9.682, 1.076, 11.699], [7.539, 0.433, 5.392], [5.524, 9.154, 5.363], [1.465, 7.636, 11.705], [8.316, 4.594, 7.804], [7.946, 9.237, 11.461], [4.426, 3.384, 8.686], [6.175, 2.565, 12.12], [7.228, 4.523, 8.957], [1.888, 2.06, 10.71], [0.412, 2.685, 6.703], [1.203, 8.597, 7.35], [1.874, 0.763, 8.328], [1.94, 2.366, 6.287], [7.437, 5.891, 9.821], [8.307, 6.083, 11.185], [10.326, 4.081, 6.138], [7.068, 9.426, 5.834], [8.041, 10.284, 8.433], [0.317, 2.795, 8.332], [5.371, 8.573, 10.055], [2.048, 1.393, 12.318], [9.375, 7.399, 7.384], [2.1, 6.208, 6.933], [9.219, 7.242, 5.766], [4.06, 9.236, 6.093], [2.875, 1.327, 7.138], [1.925, 10.295, 11.969], [3.12, 4.274, 8.358], [8.546, 5.795, 5.441], [7.53, 3.274, 11.592], [6.552, 9.503, 12.253], [1.636, 7.568, 6.16], [8.15, 7.64, 11.608], [5.764, 4.244, 8.333], [7.537, 3.31, 9.984], [4.825, 2.03, 11.421], [8.265, 1.59, 6.269], [4.118, 8.261, 9.085], [0.608, 6.868, 10.533], [4.519, 3.035, 10.231], [7.753, 9.907, 9.974], [0.289, 7.352, 5.233], [3.415, 0.221, 6.094], [9.928, 5.901, 11.084], [2.811, 8.86, 9.864], [9.588, 9.929, 8.097], [7.806, 4.807, 12.142], [4.881, 0.493, 10.937], [9.138, 10.108, 12.134], [7.849, 1.303, 7.848], [10.303, 8.498, 8.147], [2.657, 5.803, 8.407], [1.508, 5.993, 9.527], [7.112, 9.356, 7.465], [8.732, 4.411, 6.26], [4.313, 8.902, 7.644], [8.168, 8.371, 5.232], [0.977, 1.69, 9.392], [3.616, 2.07, 12.509], [10.416, 8.076, 9.693], [4.19, 2.051, 7.784], [7.878, 3.098, 5.767], [8.987, 9.758, 16.651], [6.93, 10.236, 16.949], [4.923, 4.022, 13.904], [5.203, 1.058, 15.328], [0.736, 4.262, 23.767], [6.885, 7.134, 17.694], [4.238, 4.262, 23.767], [0.738, 9.511, 23.768], [9.49, 1.853, 21.758], [4.241, 0.317, 20.15], [8.146, 3.163, 19.863], [7.738, 9.51, 23.767], [5.92, 10.27, 19.113], [6.76, 1.873, 16.563], [6.044, 6.554, 19.501], [4.239, 9.51, 23.767], [2.347, 6.513, 19.48], [5.989, 9.828, 21.948], [5.986, 1.855, 21.758], [9.489, 9.827, 21.947], [0.109, 3.101, 19.308], [5.994, 4.601, 18.725], [2.1, 2.726, 19.722], [2.487, 8.36, 23.338], [4.235, 7.07, 23.705], [9.243, 7.864, 16.244], [9.489, 3.111, 23.34], [7.783, 3.158, 15.244], [4.238, 5.696, 22.237], [7.74, 4.261, 23.768], [7.74, 7.069, 23.708], [4.24, 1.821, 23.714], [2.673, 10.272, 19.016], [2.488, 4.58, 21.949], [0.564, 5.794, 20.127], [2.177, 8.381, 18.963], [9.489, 4.575, 21.945], [5.988, 3.11, 23.341], [9.489, 8.36, 23.339], [7.652, 0.452, 20.07], [0.738, 7.069, 23.712], [4.24, 0.448, 22.242], [2.482, 7.106, 21.754], [4.179, 6.001, 20.17], [0.739, 1.82, 23.713], [5.988, 1.797, 18.397], [9.402, 4.724, 19.51], [3.89, 2.61, 14.803], [2.49, 1.858, 21.759], [5.058, 8.317, 15.305], [9.449, 1.348, 19.443], [2.488, 3.112, 23.342], [4.11, 3.159, 19.732], [2.317, 4.568, 18.715], [4.087, 4.219, 17.775], [5.99, 4.578, 21.949], [5.989, 7.104, 21.756], [6.122, 3.042, 19.935], [7.842, 5.877, 20.144], [4.239, 6.197, 17.446], [9.094, 4.961, 17.448], [7.74, 0.446, 22.24], [0.738, 5.697, 22.238], [2.405, 1.582, 18.208], [5.628, 8.448, 19.458], [7.738, 1.819, 23.71], [0.74, 0.448, 22.241], [3.02, 3.59, 16.189], [7.74, 5.695, 22.238], [9.492, 7.103, 21.756], [5.988, 8.361, 23.337], [2.489, 9.832, 21.95], [8.248, 6.448, 16.668], [6.88, 5.983, 15.423], [0.924, 0.725, 20.125], [5.398, 6.338, 12.388], [4.266, 10.063, 17.706], [1.343, 6.396, 16.149], [5.516, 6.974, 16.379], [5.084, 9.883, 16.085], [0.436, 1.586, 14.695], [9.786, 10.197, 18.321], [0.224, 3.207, 15.409], [3.322, 5.391, 11.981], [6.393, 4.342, 14.857], [8.666, 1.953, 17.445], [9.294, 3.388, 16.397], [4.362, 5.848, 12.208], [5.506, 3.437, 16.364], [2.198, 1.455, 14.138], [0.377, 1.593, 12.699], [1.187, 6.532, 17.295], [1.475, 6.279, 15.014]]}, "structure_after_r2SCAN": {"cell_angstrom": [10.5, 10.5, 29.0], "elements": "Si O Si O O O O O O Si O O O O Si Si O Si O Si O O O O Si O Si Si O O Si O O Si Si Si O O O Si O Si O O O Si Si Si Si O O O O O O O O O O O Si Si O O Si O O Si O O O O Hf O O O O O O O O O O O Hf Hf Hf O Hf O O O O O Hf Hf O O Hf O Hf O O O Hf O O O O Hf Hf O O Hf O O O O Hf Hf O O Hf Hf O O Hf O O Hf O O O Hf Hf O O O Hf O Hf O Hf O Ga O O O O C Ga Ga Ga O O O Ga O Ga C O O O O O", "tags": "111010101100101011100001100001100000100110101101111001101110001000011100111121222112111212221112212122221211222122212111211211122111122112212222111111111111111111111", "positions_angstrom": [[5.2, 9.472, 11.409], [10.151, 1.015, 10.119], [2.488, 8.906, 11.47], [9.895, 1.526, 6.16], [9.719, 0.407, 15.224], [2.95, 8.216, 5.438], [3.944, 8.82, 12.211], [3.954, 6.67, 8.863], [8.509, 2.099, 12.011], [9.632, 1.026, 11.648], [7.539, 0.433, 5.392], [5.524, 9.154, 5.363], [1.479, 7.648, 11.696], [8.316, 4.594, 7.804], [7.95, 9.193, 11.446], [4.426, 3.384, 8.686], [6.102, 2.655, 12.174], [7.23, 4.511, 8.96], [1.852, 2.075, 10.698], [0.412, 2.685, 6.703], [1.203, 8.597, 7.35], [1.874, 0.763, 8.328], [1.94, 2.366, 6.287], [7.463, 5.871, 9.823], [8.332, 6.05, 11.187], [10.326, 4.081, 6.138], [7.068, 9.426, 5.834], [8.041, 10.284, 8.433], [0.317, 2.795, 8.332], [5.374, 8.587, 10.05], [1.976, 1.417, 12.301], [9.375, 7.399, 7.384], [2.1, 6.208, 6.933], [9.219, 7.242, 5.766], [4.06, 9.236, 6.093], [2.875, 1.327, 7.138], [1.907, 10.308, 11.978], [3.12, 4.274, 8.358], [8.546, 5.795, 5.441], [7.495, 3.255, 11.605], [6.568, 9.474, 12.254], [1.636, 7.568, 6.16], [8.142, 7.599, 11.611], [5.764, 4.244, 8.333], [7.503, 3.296, 9.993], [4.799, 2.045, 11.442], [8.265, 1.59, 6.269], [4.12, 8.264, 9.087], [0.62, 6.878, 10.533], [4.503, 3.023, 10.227], [7.747, 9.893, 9.97], [0.289, 7.352, 5.233], [3.415, 0.221, 6.094], [9.953, 5.897, 11.086], [2.82, 8.878, 9.865], [9.588, 9.929, 8.097], [7.848, 4.774, 12.144], [4.932, 0.514, 10.959], [9.172, 10.035, 12.093], [7.849, 1.303, 7.848], [10.303, 8.498, 8.147], [2.657, 5.803, 8.407], [1.498, 6.005, 9.508], [7.112, 9.356, 7.465], [8.732, 4.411, 6.26], [4.313, 8.902, 7.644], [8.168, 8.371, 5.232], [0.962, 1.684, 9.381], [3.562, 2.054, 12.492], [10.416, 8.081, 9.694], [4.19, 2.051, 7.784], [7.878, 3.098, 5.767], [8.704, 9.924, 16.546], [6.642, 10.394, 16.839], [4.673, 4.223, 13.787], [4.962, 1.211, 15.23], [0.341, 4.413, 23.652], [6.555, 7.257, 17.592], [3.842, 4.414, 23.652], [0.342, 9.663, 23.653], [9.094, 2.004, 21.643], [3.836, 0.454, 20.03], [7.761, 3.311, 19.745], [7.342, 9.662, 23.652], [5.55, 10.422, 19.045], [6.459, 2.029, 16.491], [5.666, 6.708, 19.382], [3.843, 9.662, 23.652], [1.956, 6.654, 19.366], [5.593, 9.98, 21.833], [5.591, 2.006, 21.643], [9.093, 9.979, 21.832], [-0.261, 3.265, 19.22], [5.606, 4.759, 18.612], [1.721, 2.854, 19.601], [2.091, 8.512, 23.223], [3.839, 7.222, 23.59], [8.916, 8.035, 16.137], [9.093, 3.262, 23.225], [7.495, 3.297, 15.156], [3.843, 5.847, 22.122], [7.344, 4.413, 23.653], [7.345, 7.221, 23.593], [3.844, 1.972, 23.6], [2.304, 10.403, 18.85], [2.092, 4.731, 21.834], [0.172, 5.957, 20.01], [1.796, 8.509, 18.789], [9.093, 4.726, 21.83], [5.593, 3.262, 23.226], [9.093, 8.511, 23.224], [7.285, 0.592, 19.974], [0.342, 7.22, 23.597], [3.844, 0.6, 22.127], [2.087, 7.258, 21.639], [3.791, 6.155, 20.046], [0.343, 1.972, 23.598], [5.657, 1.944, 18.302], [9.021, 4.872, 19.398], [3.691, 2.787, 14.712], [2.094, 2.01, 21.644], [4.75, 8.479, 15.21], [9.083, 1.493, 19.34], [2.092, 3.264, 23.227], [3.728, 3.289, 19.572], [1.938, 4.727, 18.588], [3.709, 4.386, 17.641], [5.594, 4.73, 21.834], [5.593, 7.255, 21.641], [5.738, 3.212, 19.83], [7.449, 6.014, 20.035], [3.897, 6.343, 17.28], [8.766, 5.104, 17.335], [7.344, 0.597, 22.125], [0.342, 5.849, 22.123], [1.986, 1.716, 18.068], [5.209, 8.594, 19.289], [7.342, 1.971, 23.595], [0.344, 0.599, 22.126], [2.701, 3.728, 16.046], [7.345, 5.846, 22.123], [9.096, 7.255, 21.641], [5.592, 8.512, 23.223], [2.094, 9.983, 21.835], [7.937, 6.61, 16.564], [6.592, 6.157, 15.295], [0.56, 0.876, 20.016], [5.364, 6.256, 12.03], [3.928, 10.255, 17.577], [1.13, 6.558, 15.865], [5.206, 7.119, 16.257], [4.82, 10.039, 15.996], [0.266, 1.738, 14.629], [9.425, 10.326, 18.251], [-0.074, 3.376, 15.247], [3.246, 5.363, 11.711], [6.138, 4.499, 14.762], [8.375, 2.108, 17.348], [9.018, 3.528, 16.28], [4.309, 5.784, 11.905], [5.205, 3.601, 16.26], [2.044, 1.591, 14.099], [0.294, 1.611, 12.628], [0.896, 6.64, 17.005], [1.338, 6.499, 14.731]]}, "run_times": ["melt and quench of 2 cells with the learned potential PET-MAD, 64 runs (165 atoms): 2,053 to 5,381 s each on 4 vCPUs (AMD EPYC, Intel Xeon).", "r²SCAN relaxation, 126 runs (165 atoms): 139 to 1,157 s each on 16 vCPUs (AMD EPYC, Intel Xeon).", "HSE06 single point, 4 runs (165 atoms): 400 to 751 s each on 16 vCPUs (AMD EPYC, Intel Xeon)."]}